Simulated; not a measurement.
{"formula": "ZnSc2VO6", "space_group": "P1", "property": "Bader charges", "method": {"name": "r²SCAN+U (U = 1 eV on V), with Bader's analysis of the density", "program": "our DFT code", "known_error": "In our tests on over 100 crystals, our DFT code's and VASP's mean charges of an element differed by 0.01 e in the median, and by about 0.3 e at most, in perchlorates, where our DFT code's match a calculation with all the electrons."}, "notes": ["Sites are numbered by element in the order of the structure's list, and are given only where an element's atoms differ by 0.05 e or more.", "A Bader charge is not an oxidation state: in a salt it's usually smaller, and in an alloy it also counts how the atoms share the space.", "Our own script averages the atoms' charges, and gives any maximum of the density on a bond between two like atoms of a non-metal or metalloid to those atoms.", "The remaining notes are on the crystal's structure and ground state.", "r²SCAN+U can choose the wrong magnetic order, or give one to a crystal that really has none.", "A U can give moments to a compound with one d electron that really has none, as it does the metal SrVO₃, and VO₂, whose ions really pair."], "values": {"mean_charges_e": {"Zn": 1.34, "Sc": 2.11, "V": 2.19, "O": -1.29}, "charges_of_unlike_sites_e": {"O1": -1.29, "O2": -1.31, "O3": -1.32, "O4": -1.22, "O5": -1.31, "O6": -1.31}, "mean_basin_volumes_Å3": {"Zn": 9.5, "Sc": 8.4, "V": 7.0, "O": 12.7}}, "structure": {"cell": {"a": 5.155, "b": 5.199, "c": 5.548, "alpha": 91.34, "beta": 117.37, "gamma": 119.05}, "sites": [["Zn", "1a", 0, 0, 0], ["Sc", "1a", 0.4538, 0.2141, 0.6668], ["Sc", "1a", 0.467, 0.7329, 0.1753], ["V", "1a", 0.0479, 0.5213, 0.5556], ["O", "1a", 0.2429, 0.7928, 0.3738], ["O", "1a", 0.2501, 0.9145, 0.8585], ["O", "1a", 0.5307, 0.6151, 0.8437], ["O", "1a", 0.6171, 0.4392, 0.3787], ["O", "1a", 0.9596, 0.3259, 0.8484], ["O", "1a", 0.9642, 0.1485, 0.358]], "relaxed_in": "r²SCAN+U (U = 1 eV on V)", "starting_structure": "a calculated one from the Alexandria database"}, "ground_state": {"method": "r²SCAN+U", "program": "our DFT code", "energy_above_hull_meV_per_atom": 45, "magnetic_order": "ferromagnetic"}, "run_times": {"this_property": ["Our DFT code, r²SCAN+U single point with Bader charges (10 atoms, 384 k-points, spin-polarised): 46 s on 16 vCPUs (AMD EPYC)."]}}